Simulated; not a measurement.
{"formula": "FePd", "space_group": "P4/mmm", "property": "surface energy and work function", "of": {"face": "(1 0 0)", "termination": "half a plane of Fe, with Pd at 1.35 Å beneath it as cut"}, "method": {"name": "r²SCAN on a slab", "program": "dft", "known_error": "In our r²SCAN tests on four faces of Fe and Ni, work functions were 0.25 to 1.0 eV too low, and Fe's mean surface energy matched measurement; other magnets' are untested."}, "notes": ["The slab was started in the crystal's magnetic order, and no other was tried at the face.", "The surface stress is rough: in our test on one face of a metal, it went from 0.8 to 1.9 N/m with the mesh and the thickness.", "The moments are sizes, for each element's outermost atoms, however deep those lie. Each is within a sphere whose radius is about 0.4 of its atom's shortest bond, so a change in that bond at the face changes the value by that alone.", "The cut leaves half of one plane on each side, and a face that ends in a whole plane can have very different values.", "The cut breaks 39.5 Fe–Pd (2.68 Å), 9.9 Fe–Fe (2.71 Å) and 9.9 Pd–Pd (2.71 Å) bonds per nm², for the two new faces together.", "The slab is bare and stoichiometric. A learned potential (PET-OMat) chose its cut and starting positions, from which r²SCAN relaxed it. A reconstruction may have been missed, and no other thickness was tried.", "The remaining notes are on the crystal's structure and ground state.", "r²SCAN puts the magnetic metals Cr, Fe and Co too low in energy beside many of their compounds, so one that has been made can seem unstable, most of all where that element is among its competing phases.", "r²SCAN can give a metal moments that are too large, or that the real one lacks, and can choose the wrong order."], "structure": {"cell": {"a": 2.706, "c": 3.738}, "sites": [["Fe", "1a", 0, 0, 0], ["Pd", "1d", 0.5, 0.5, 0.5]], "relaxed_in": "r²SCAN", "starting_structure": "a calculated one from the Materials Project", "slab": {"atoms": 24, "thickness_A": 16.2, "surface_cell": {"a": 2.71, "b": 7.48, "gamma": 90.0}}}, "values": {"surface_energy_J_per_m2": 2.08, "work_function_eV": 4.35, "tensile_surface_stress_averaged_over_directions_N_per_m": 1.6, "outer_atoms_move_out_from_slab_middle_A": {"Fe": -0.24}, "moment_within_spheres_of_topmost_atoms_μB": {"Fe": 3.25, "Pd": 0.37}, "their_moment_within_spheres_in_the_crystal_μB": {"Fe": 3.26, "Pd": 0.37}}, "ground_state": {"method": "r²SCAN", "program": "dft", "energy_above_hull_meV_per_atom": 3, "magnetic_order": "ferromagnetic"}, "notes_on_the_results": {"notes": ["Another cut of this face gives 1.94 J/m², as the mean of its two sides."]}, "run_times": {"this_property": ["The learned potential PET-OMat, first guess at the structure, which DFT may not use (2 atoms): 14 s on 4 vCPUs (AMD EPYC).", "The learned potential PET-OMat, screening and relaxations of candidate slabs, 3 runs (at most 96 atoms): from 18 s (1 face) to 64 s (12 faces) on 16 vCPUs, summing to 1.7 min.", "r²SCAN relaxation in a fixed cell, 4 runs (spin-polarised, cell with vacuum): from 52 s (8 atoms, 196 k-points, 3 steps) to 5.8 min (24 atoms, 70 k-points, 5 steps) on 16 vCPUs (AMD EPYC), summing to 14 min.", "r²SCAN single point, 3 runs (spin-polarised, cell with vacuum): from 2.3 min (24 atoms, 160 k-points) to 2.8 min (14 atoms, 240 k-points) on 16 vCPUs, summing to 7.8 min.", "r²SCAN single point, 5 runs (spin-polarised): from 52 s (2 atoms, 7,200 k-points) to 4.0 min (4 atoms, 3,840 k-points) on 4 vCPUs, summing to 11 min.", "Together these used 6.9 vCPU-hours.", "These runs were for 4 cuts of its faces together."]}}